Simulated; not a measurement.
{"formula": "PbO", "space_group": "P4/nmm", "property": "barrier to an ion's migration", "of": {"ion": "O", "charge": -2, "mechanism": "vacancy", "path": "the easiest"}, "method": {"name": "HSE06 in a supercell, on paths from nudged elastic bands in the learned potential PET-MAD", "program": "The DFT code, with UPET 0.3.1 and ASE 3.30 for the paths", "known_error": "In our tests on 21 barriers of charged defects in insulators, nearly all of them vacancies, HSE06 missed the measured one by 0.16 eV on average and was too low in 17, where r²SCAN missed by 0.13 eV."}, "notes": ["The barrier is the least energy, above the lowest form of one isolated vacancy, at which the hops that were found join into an endless path. The energy to make the vacancy, its binding to other defects, and zero-point motion are left out.", "The potential's own values come from structures that the learned potential PET-MAD relaxed and DFT didn't. The potential was trained on r²SCAN, and has no notion of charge.", "HSE06 samples the supercell's whole zone with one special k-point.", "The search follows a limited number of forms and hops, and can miss a lower path.", "Fixed settings of the search for hops, unless a run says otherwise: BFGS relaxes the defect's forms to 0.015 eV/Å or for 150 steps, whichever comes first. A band starts with 5 to 9 images between its ends, and has springs of 1 eV/Å² and the improved tangent. FIRE moves it to 0.3 eV/Å or for 25 steps, and then, with its top image climbing and looser limits for the others, to 0.04 eV/Å or for 80 steps. A band that passes a resting place is split there. A top image that hasn't settled is then moved on its own, by BFGS. A hop is given up if its ends relax to other places, if over 0.12 eV/Å is left on its top image, or if an atom jumps over 2.2 Å between images. In a larger cell BFGS relaxes each form and saddle to 0.01 eV/Å or for 110 steps, with a saddle kept from moving along its band. Any band still running 120 minutes into the search is stopped, and so is any relaxation at 180 minutes.", "Fixed settings of DFT's correction of a hop: it takes up to 10 quasi-Newton steps, which start from the potential's force constants and move no atom over 0.2 Å. They end once the next is predicted to change the energy by under 0.02 eV, or 0.06 after the last that is allowed, and that change is added. A saddle whose first forces reach 0.15 eV/Å (rms) is also tested by a step off it, if any step is left. HSE06 takes its own such steps after the semilocal functional's, from that one's geometry and force constants wherever it has settled the cell.", "The values leave out spin–orbit coupling.", "The remaining notes are on the crystal's structure and ground state.", "The gap in r²SCAN+rVV10 is typically 20 to 30% too narrow, by our tests."], "caution": "Some of these results are doubtful; see the notes after them.", "values": {"barrier_eV": 0.41, "path_crosses_the_crystal": "in the ab plane", "hops_calculated_in_DFT": [{"between": "two O sites", "length_Å": 2.81, "direction": "along ⟨110⟩", "saddle_above_the_lowest_form_eV": 0.41}], "neighbours_of_the_moving_ion": {"at_the_limiting_saddle": "2 Pb at 2.09 Å and 4 O at 3.11 Å", "nearest_other_atom_there": "Pb at 3.45 Å", "nearest_Pb_there_had_they_not_moved": "1.84 Å", "nearest_Pb_when_it_is_on_its_lattice_site": "4 at 2.32 Å"}, "by_the_learned_potential_alone": {"barrier_without_size_correction_eV": 0.45, "energies_along_the_limiting_hop_without_size_correction_eV": [0.0, 0.11, 0.33, 0.45, 0.33, 0.11, 0.0], "limiting_hop_bows_by_Å": 0.0}}, "structure": {"origin_choice": 2, "cell": {"a": 3.979, "c": 5.012}, "sites": [["Pb", "2c", 0.25, 0.25, 0.2363], ["O", "2a", 0.75, 0.25, 0]], "relaxed_in": "r²SCAN+rVV10", "starting_structure": "a measured one from the Crystallography Open Database"}, "ground_state": {"method": "r²SCAN+rVV10", "program": "dft", "energy_above_hull_meV_per_atom": 0, "magnetic_order": "none"}, "notes_on_the_results": {"notes": ["The supercell has 64 atoms and repeats every 11.3 Å, with the crystal's lattice held. The vacancy is made by removing O²⁻, against a uniform background charge, so no polaron goes with it. The lattice is r²SCAN+rVV10's, and HSE06's own could give another barrier. Nothing is added to HSE06 for the dispersion forces that the ground state's method has. The potential has no notion of charge, so its own energies may be those of another charge.", "The barrier isn't corrected for the strain between the defect and its periodic copies, which is often worth 0.1 eV. The potential's correction, from a cell of 320 atoms (20.1 Å), wasn't applied, since its energies, on structures that it relaxed and DFT didn't, shift there against each other by up to 0.09 eV, which for an anion's vacancy may come from a change of its charge in the potential, and not from strain. By a sum over point charges, the charge's interaction with its copies makes the barrier too high by about 0.4 eV divided by the static permittivity, which wasn't calculated.", "For comparison, r²SCAN+rVV10 by the DFT code puts the limiting saddle 0.44 eV above the same form of the vacancy, in the same supercell, where HSE06 has 0.41.", "On the vacancy as r²SCAN+rVV10 had relaxed it, HSE06 found forces of 0.19 eV/Å (rms), and took 1 step, which moved atoms by up to 0.03 Å. On the saddle as r²SCAN+rVV10 had relaxed it, HSE06 found forces of 0.19 eV/Å (rms), and took 1 step, which moved atoms by up to 0.03 Å.", "HSE06's barrier was sought only for the easiest path. In the semilocal functional, the easiest path takes 0.44 eV, and joining hops into one network in all three directions takes 1.72 eV, by a calculation that rests partly on structures which only the potential relaxed.", "To the potential this lattice is squeezed, with a mean pressure of 1.8 GPa, which can shift its own values.", "In the supercell the potential has 0.45 eV for the saddle that limits its own easiest path, and on the same structures, with no atom moved, a second potential, PET-OMat, has 0.49 eV."]}, "run_times": {"this_property": ["HSE06 single point, 6 runs: from 6 s (4 atoms, 64 k-points) to 76 s (63 atoms, 1 k-point, charged cell) on 16 vCPUs (AMD EPYC), summing to 4.4 min.", "r²SCAN+rVV10 single point, 5 runs: from 4 s (4 atoms, 64 k-points) to 32 s (63 atoms, 1 k-point, charged cell) on 4 vCPUs (AMD EPYC), summing to 1.9 min.", "The learned potential PET-MAD, relaxations and nudged elastic bands for a vacancy's hops (63 atoms, at least 4 paths, minima and saddles relaxed again with 319 atoms): 5.3 min on 16 vCPUs (AMD EPYC).", "The learned potential PET-MAD, finite-difference Hessian to precondition DFT's steps, 2 runs (63 atoms): 52 s each on 4 vCPUs (AMD EPYC).", "Together these used 2.8 vCPU-hours."]}}